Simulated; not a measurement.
{"material": "amorphous As₃₇Te₄₀Se₂₃", "nominal_atomic_percent": {"As": 37.0, "Se": 23.0, "Te": 40.0}, "how_its_cells_were_made": "A learned potential (a NEP) cooled 6 melts of about 99 atoms (starting temperature 1200 K) at 0.7 K/ps, under 0.3 GPa, and another, PET-MAD, annealed them. VASP, in r²SCAN+rVV10 without spin, then relaxed each glass's atoms and volume at 0 K. The melts were cooled under a load, which was chosen to bring six trial glasses near their measured densities. So fast a quench leaves more disorder than a real glass has, and the composition may really crystallise or unmix.", "cell": "Number 6 of 6. One cell's values scatter about the glass's.", "atoms_in_the_cell": {"As": 36, "Se": 23, "Te": 39}, "structure": {"method": "A learned potential's quench, last relaxed in r²SCAN+rVV10 by our DFT code.", "cubic_cell_side_angstrom": 14.559, "positions_angstrom": {"As": [[8.41, 7.05, 10.67], [0.77, 8.7, 10.69], [5.39, 10.37, 5.42], [10.21, 8.79, 7.26], [14.42, 4.83, 11.64], [4.1, 11.63, 7.16], [4.94, 0.8, 4.07], [1.44, 1.66, 12.84], [5.98, 9.73, 13.52], [5.12, 9.62, 10.17], [8.63, 4.94, 2.67], [5.77, 3.12, 1.49], [3.68, 9.38, 8.17], [3.7, 2.19, 9.79], [14.23, 12.74, 6.74], [12.52, 9.87, 7.43], [11.7, 14.07, 11.0], [13.71, 7.49, 4.9], [4.72, 13.07, 10.89], [6.42, 5.08, 6.17], [11.0, 12.89, 4.12], [0.09, 0.5, 7.65], [0.38, 7.85, 2.78], [13.97, 1.85, 5.61], [12.65, 3.6, 8.79], [13.46, 3.92, 0.4], [3.74, 1.07, 13.69], [2.4, 0.41, 6.64], [11.09, 10.54, 1.68], [6.59, 7.4, 14.14], [7.49, 13.08, 4.68], [13.67, 11.89, 10.45], [9.85, 5.97, 4.56], [10.11, 3.76, 5.63], [12.94, 9.82, 4.95], [5.15, 12.75, 0.92]], "Se": [[5.28, 8.31, 6.72], [6.06, 14.51, 6.04], [7.69, 11.09, 6.02], [6.03, 1.61, 10.27], [3.49, 2.44, 7.4], [9.68, 6.02, 0.8], [14.21, 2.72, 10.44], [3.13, 13.36, 14.25], [3.53, 2.26, 1.22], [11.43, 6.94, 8.16], [4.76, 10.38, 0.98], [3.49, 11.0, 11.33], [1.6, 1.64, 4.6], [11.12, 3.61, 14.43], [11.92, 12.24, 7.48], [7.82, 3.1, 6.0], [6.86, 1.27, 2.7], [13.0, 7.22, 1.48], [8.07, 6.86, 5.85], [13.05, 9.56, 10.88], [9.76, 12.51, 2.06], [6.11, 5.07, 8.56], [9.46, 14.28, 5.38]], "Te": [[8.4, 9.18, 9.2], [10.02, 1.46, 11.66], [1.0, 11.49, 8.68], [14.55, 1.53, 0.48], [12.11, 13.13, 13.45], [0.23, 13.26, 3.22], [4.31, 6.6, 0.62], [9.59, 5.37, 8.99], [8.15, 12.8, 12.33], [1.28, 8.02, 6.31], [8.08, 7.9, 1.67], [9.07, 1.71, 9.04], [4.41, 7.37, 3.3], [13.17, 8.7, 13.94], [13.13, 4.08, 3.07], [6.17, 12.33, 8.84], [0.42, 6.38, 9.46], [1.98, 10.44, 5.14], [4.09, 7.3, 11.24], [3.45, 4.96, 4.23], [7.23, 2.21, 14.04], [4.21, 12.89, 3.37], [1.26, 5.31, 2.47], [3.57, 5.86, 8.93], [10.54, 9.47, 4.01], [10.55, 7.37, 12.19], [10.34, 2.87, 3.1], [0.18, 12.64, 12.71], [11.6, 1.31, 7.94], [12.5, 0.25, 3.11], [1.17, 7.87, 13.17], [8.42, 10.55, 13.9], [14.35, 4.16, 6.88], [13.71, 11.23, 1.59], [2.12, 4.22, 12.83], [9.89, 12.3, 10.24], [6.6, 3.62, 11.77], [10.79, 4.55, 11.92], [2.62, 14.33, 9.8]]}}, "density": {"method": "The volume that VASP's r²SCAN+rVV10 gave after the learned potential's quench.", "known_error": "It was about 4% under the measured density in 32 chalcogenide glasses and films.", "g_per_cm3": 5.11}, "thermal_conductivity": {"method": "Calculated by the harmonic theory of Allen and Feldman, in r²SCAN+rVV10 without spin, by our plane-wave PAW DFT code. That relaxed the cell's atoms again at its volume, to 0.003 eV/Å, and found its force constants by perturbation theory, at 300 eV and Γ. They were interpolated to 4×4×4 wavevectors, with the long-ranged forces of the Born charges. A mode's diffusivity sums its couplings to the others by the heat flux, and we gave that sum's delta function a Gaussian's standard deviation of 0.32 meV, which is four spacings of the lower half of the modes. The modes have Bose–Einstein statistics, and the structure is frozen at every temperature. Anharmonicity, the long free paths of sound waves, any electrons' heat and a film's interfaces are left out.", "known_error": "It usually reads low, and it failed its check on changes. For about 35 chalcogenide glasses and films at room temperature, it gave a median of about 0.75 of the measured value, and 0.6 to 1.15 for eight in ten. Most bulk selenides read about 0.7, as did Ge₂Sb₂Te₅, the best-measured film, while one laboratory's films and two Te-rich glasses mostly read high. It followed the changes among bulk Ge–Ga–Se glasses, but among like tellurides it did worse than assuming none. Other temperatures are unchecked, and many such glasses soften or crystallise below 600 K.", "at_300_k_w_per_m_k": 0.136, "along_x_y_and_z_at_300_k_w_per_m_k": [0.135, 0.139, 0.135], "by_temperature_w_per_m_k": {"100 K": 0.128, "150 K": 0.133, "200 K": 0.135, "250 K": 0.136, "300 K": 0.136, "400 K": 0.137, "500 K": 0.137, "600 K": 0.137}}, "dielectric_response": {"method": "Perturbation theory in r²SCAN+rVV10 by our DFT code, on one shifted k-point, with the ions' part from the harmonic modes at Γ. One soft mode can dominate that part in a cell.", "known_error": "These weren't checked against measurements, and defect levels in a quenched cell's gap can inflate them. In 99 chalcogenide cells the electronic constant was a median 6% above that of a method in VASP, and the static one 9%. In this cell, the program warned that the k-points may be too few for this response.", "electronic_dielectric_constant": 13.6, "static_dielectric_constant": 22.2, "mean_born_charges_e": {"As": 1.2, "Se": -1.34, "Te": -0.32}}, "run_times": ["r²SCAN+rVV10 relaxation, perturbation theory with a field and Allen–Feldman sums in our DFT code (98 atoms): 1,071 s on 16 vCPUs (AMD EPYC)."]}